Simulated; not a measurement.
{"material": "amorphous La₀.₆Al₀.₄O₁.₅ on monolayer MoS₂", "family": "amorphous insulators on monolayer channels", "design": {"channel": "MoS2", "host": "La", "guest": "Al", "share": 0.4, "nitrogen": 0}, "what": "one periodic stack of amorphous La₀.₆Al₀.₄O₁.₅ and monolayer MoS₂, with two interfaces", "formula": "Al18La26Mo12H8O70S24", "method": "A stack is periodic, with one perfect trigonal prismatic sheet of 12 formula units between the two faces of a film of the insulator. The film was melted and quenched alone by the learned potential PET-MAD, with every mass set to 25 u, and four hydrogens on each face, which extra anions balance (two H₂O in an oxide). Restraints kept it within 21 Å, the anions apart, and each hydrogen on an anion near its face. That potential, with D3's dispersion, laid the sheet on the film and set the stack's height. Then r²SCAN+rVV10 relaxed its atoms for up to about eight steps at Γ, and r²SCAN at one other k-point lined up the sheet and the film's middle by the potentials at their atoms. The insulator's edges are medians over 6 cells of the glass alone, which PET-MAD quenched and r²SCAN relaxed. They are from PBE0 with 1/ε∞ of exact exchange, in one snapshot of PET-MAD's zero-point and 300 K vibrations. The sheet is cut from the 2H crystal, as r²SCAN+rVV10 relaxes that. Its edges are the free sheet's in HSE06, each moved as spin–orbit coupling moves r²SCAN's. The code is our DFT code, but for the crystal, the spin–orbit shifts and the glass's ε∞, which are VASP's.", "check_against_measurements": {"summary": "This method failed its check, against 20 barriers for holes by photoemission on MoS₂ and WS₂ of one or more layers. A change of insulator was 1.31 eV off (root mean square), where 0.5 was allowed and predicting no change gives 1.28. The values were 1.0 eV off, and the worst, one each of TiO₂ and ZnO, 2.5 eV. Three changes of channel on silica were 0.95 eV off, against 0.57. Six conduction edges by internal photoemission were from 0.4 eV too low to 1.4 eV too high. These figures are from before hydrogen was tethered to the anions in the melt. The channel's gap, which the barrier for electrons subtracts, is unchecked, as are the density, the permittivity and the bonds.", "properties": {}}, "caveats": ["The barriers rest on the dipoles of the film's faces, which the potential and the assumed amount of hydrogen set, and the standard errors leave that out. The potential feels no long-range field, and nothing keeps a film unpolarised. So a stack's barriers are for the film's middle, between faces whose own can differ by 2 eV. An insulator that is grown on a sheet may meet it quite differently, and its screening of the sheet's gap isn't included.", "A stack has a gap if r²SCAN gives it over 0.3 eV at its one k-point. The others are averaged in, and the mean is unsound if they are the majority.", "By our own rule, a cell is partly crystallised if its cations' strongest Bragg peak is over half a perfect crystal's. Glassy ones have 0.15 to 0.4 of it, and some lie between.", "The hybrid's gaps of these glasses can miss those of real films by about 2 eV either way. Silica's is 9.9 eV against a measured 8.9 (Afanas'ev and Stesmans, 2000).", "The quick quench leaves defects in some films, such as molecules of water, or silicon with under four anions."], "this_stack": {"electron_barrier_ev": 3.756, "hole_barrier_ev": 0.124, "r2scan_gap_at_one_k_point_ev": 1.044}, "mean_of_all_stacks": {"electron_barrier_ev": 3.421, "hole_barrier_ev": 0.458, "percent_with_a_gap": 100.0}, "partly_crystallised": false, "strongest_bragg_peak_of_the_cations": 0.241, "closest_pair_across_without_hydrogen": {"atoms": "S–O", "angstrom": 2.88}, "hydrogens_on_no_anion": 0, "oxygens_with_two_or_more_hydrogens": 0, "quench_ps": 15.9, "structure_from_learned_potential": {"lattice_angstrom": [[11.0, 0.0, 0.0], [-5.5, 9.526, 0.0], [0.0, 0.0, 24.56]], "sites_fractional": [["Mo", 0.1726, 0.6171, 0.063], ["S", 0.8423, 0.2845, 0.9995], ["S", 0.8379, 0.2828, 0.1253], ["Mo", 0.3383, 0.9489, 0.061], ["S", 0.0062, 0.6183, 1.0], ["S", 0.0053, 0.617, 0.1263], ["Mo", 0.1727, 0.1155, 0.062], ["S", 0.8399, 0.7844, 0.9996], ["S", 0.8402, 0.7844, 0.126], ["Mo", 0.339, 0.4482, 0.0628], ["S", 0.007, 0.1176, 0.9994], ["S", 0.0075, 0.1166, 0.1263], ["Mo", 0.5067, 0.7847, 0.0622], ["S", 0.1722, 0.4477, 0.0009], ["S", 0.1728, 0.4502, 0.1262], ["Mo", 0.5065, 0.2829, 0.0602], ["S", 0.1714, 0.949, 0.9988], ["S", 0.1748, 0.9507, 0.1256], ["Mo", 0.6733, 0.6167, 0.0628], ["S", 0.3382, 0.2832, 0.9979], ["S", 0.341, 0.281, 0.1241], ["Mo", 0.8402, 0.9514, 0.0626], ["S", 0.5058, 0.6153, 0.9997], ["S", 0.5054, 0.6174, 0.1257], ["Mo", 0.6739, 0.1158, 0.0609], ["S", 0.3389, 0.7819, 0.9986], ["S", 0.3401, 0.7859, 0.1258], ["Mo", 0.8401, 0.4506, 0.0622], ["S", 0.5061, 0.1157, 0.9969], ["S", 0.507, 0.1157, 0.122], ["Mo", 0.0072, 0.7845, 0.0629], ["S", 0.6748, 0.4524, 0.9979], ["S", 0.6719, 0.4476, 0.1251], ["Mo", 0.0063, 0.2819, 0.0635], ["S", 0.6743, 0.95, 0.9983], ["S", 0.673, 0.9518, 0.1252], ["O", 0.8801, 0.0794, 0.8788], ["La", 0.7702, 0.7971, 0.6583], ["Al", 0.3626, 0.7292, 0.7011], ["La", 0.9955, 0.7939, 0.7844], ["O", 0.1259, 0.1427, 0.5398], ["O", 0.0655, 0.7399, 0.2896], ["O", 0.8354, 0.4112, 0.8731], ["Al", 0.0624, 0.521, 0.7416], ["O", 0.4464, 0.185, 0.2342], ["O", 0.8236, 0.2329, 0.7902], ["O", 0.1088, 0.7328, 0.4184], ["La", 0.3669, 0.8906, 0.4426], ["La", 0.6577, 0.3536, 0.2912], ["O", 0.2386, 0.2872, 0.7292], ["O", 0.2071, 0.4559, 0.3329], ["Al", 0.5466, 0.63, 0.7642], ["La", 0.8786, 0.783, 0.2814], ["O", 0.6128, 0.7257, 0.487], ["O", 0.0549, 0.079, 0.6638], ["O", 0.6508, 0.3526, 0.392], ["La", 0.4491, 0.5751, 0.3108], ["O", 0.147, 0.4602, 0.7861], ["O", 0.8127, 0.373, 0.5199], ["O", 0.704, 0.717, 0.8012], ["O", 0.3356, 0.1706, 0.6485], ["La", 0.8045, 0.3652, 0.6118], ["O", 0.9171, 0.1783, 0.6017], ["La", 0.6885, 0.5626, 0.5335], ["O", 0.1769, 0.0847, 0.2772], ["O", 0.9453, 0.0108, 0.7813], ["La", 0.0188, 0.5817, 0.4998], ["Al", 0.3286, 0.2385, 0.2594], ["La", 0.4424, 0.4203, 0.6475], ["O", 0.5961, 0.589, 0.704], ["O", 0.721, 0.9833, 0.7043], ["O", 0.6198, 0.0727, 0.3043], ["O", 0.4267, 0.3283, 0.3176], ["Al", 0.0452, 0.9589, 0.5352], ["O", 0.2042, 0.3558, 0.6044], ["O", 0.6429, 0.8112, 0.3305], ["O", 0.1072, 0.9923, 0.8695], ["La", 0.9807, 0.3298, 0.8777], ["O", 0.9107, 0.5153, 0.7656], ["La", 0.1648, 0.3472, 0.4885], ["Al", 0.7041, 0.5333, 0.3928], ["O", 0.326, 0.6046, 0.4671], ["O", 0.994, 0.899, 0.4703], ["O", 0.5938, 0.6344, 0.5973], ["La", 0.7466, 0.2212, 0.446], ["O", 0.4219, 0.4228, 0.492], ["Al", 0.0214, 0.08, 0.8454], ["O", 0.9371, 0.8663, 0.3655], ["O", 0.0027, 0.4203, 0.4357], ["O", 0.947, 0.766, 0.6903], ["O", 0.5487, 0.549, 0.3972], ["O", 0.2999, 0.3742, 0.2372], ["O", 0.3238, 0.0247, 0.3777], ["O", 0.1996, 0.8278, 0.8307], ["La", 0.4064, 0.2437, 0.4193], ["La", 0.1043, 0.7649, 0.6343], ["La", 0.7762, 0.9074, 0.4248], ["O", 0.1867, 0.2326, 0.4199], ["O", 0.8319, 0.6276, 0.4418], ["La", 0.0674, 0.5494, 0.3477], ["O", 0.5932, 0.3692, 0.5912], ["Al", 0.5577, 0.9096, 0.3398], ["La", 0.9424, 0.1774, 0.7208], ["O", 0.6093, 0.3474, 0.8096], ["Al", 0.9859, 0.791, 0.418], ["O", 0.159, 0.5661, 0.8996], ["O", 0.8675, 0.1323, 0.3706], ["La", 0.6398, 0.5324, 0.8628], ["O", 0.1559, 0.2548, 0.8416], ["O", 0.8878, 0.9144, 0.5715], ["Al", 0.6099, 0.9911, 0.6538], ["O", 0.3911, 0.8823, 0.5346], ["Al", 0.4715, 0.581, 0.4562], ["O", 0.8978, 0.1123, 0.2641], ["Al", 0.2119, 0.1252, 0.7006], ["Al", 0.7788, 0.3674, 0.8045], ["Al", 0.2512, 0.3753, 0.7904], ["O", 0.3755, 0.7922, 0.3309], ["La", 0.3576, 0.0638, 0.8216], ["Al", 0.0787, 0.1761, 0.6038], ["Al", 0.8129, 0.0251, 0.5611], ["O", 0.4917, 0.1382, 0.4788], ["O", 0.6361, 0.5886, 0.2464], ["O", 0.5888, 0.961, 0.4098], ["La", 0.2808, 0.9325, 0.2947], ["O", 0.4699, 0.7372, 0.7554], ["O", 0.3353, 0.5915, 0.6574], ["O", 0.5459, 0.7557, 0.88], ["O", 0.428, 0.8729, 0.6578], ["O", 0.1934, 0.6923, 0.7224], ["O", 0.6559, 0.9225, 0.5968], ["O", 0.9004, 0.6174, 0.5806], ["O", 0.778, 0.5772, 0.3283], ["O", 0.1638, 0.9173, 0.5651], ["O", 0.0264, 0.422, 0.6794], ["O", 0.6282, 0.1494, 0.6331], ["O", 0.4928, 0.9689, 0.8255], ["O", 0.8621, 0.3444, 0.3053], ["Al", 0.1667, 0.4795, 0.6315], ["La", 0.4437, 0.725, 0.5634], ["La", 0.6939, 0.9509, 0.8158], ["O", 0.2151, 0.0113, 0.7486], ["O", 0.8127, 0.0747, 0.494], ["Al", 0.8036, 0.1631, 0.3091], ["La", 0.4283, 0.1023, 0.5752], ["O", 0.881, 0.6752, 0.8695], ["O", 0.139, 0.5708, 0.5792], ["O", 0.4263, 0.4939, 0.807], ["La", 0.323, 0.7202, 0.8361], ["La", 0.0982, 0.2093, 0.3364], ["H", 0.6078, 0.5926, 0.2095], ["H", 0.4539, 0.1591, 0.1973], ["H", 0.9067, 0.1327, 0.2258], ["H", 0.2484, 0.3731, 0.2056], ["H", 0.9042, 0.6017, 0.8777], ["H", 0.5567, 0.7888, 0.9169], ["H", 0.067, 0.9096, 0.8923], ["H", 0.1212, 0.613, 0.921]]}, "structure_after_r2scan": {"lattice_angstrom": [[11.0, 0.0, 0.0], [-5.5, 9.526, 0.0], [0.0, 0.0, 24.56]], "sites_fractional": [["Mo", 0.1676, 0.5844, 0.0609], ["S", 0.8353, 0.2519, 0.9972], ["S", 0.8347, 0.2503, 0.1244], ["Mo", 0.3343, 0.9164, 0.0605], ["S", 0.0002, 0.5853, 0.9983], ["S", 0.0012, 0.5837, 0.1253], ["Mo", 0.1679, 0.0833, 0.0604], ["S", 0.835, 0.7515, 0.998], ["S", 0.8345, 0.7515, 0.1256], ["Mo", 0.3346, 0.4165, 0.0603], ["S", 0.0014, 0.0833, 0.9971], ["S", 0.0028, 0.0845, 0.1248], ["Mo", 0.502, 0.7515, 0.0606], ["S", 0.1678, 0.4175, 0.9973], ["S", 0.1679, 0.4171, 0.1238], ["Mo", 0.5014, 0.2507, 0.0598], ["S", 0.1666, 0.9153, 0.9972], ["S", 0.1693, 0.9182, 0.1248], ["Mo", 0.6683, 0.5844, 0.0616], ["S", 0.3341, 0.2499, 0.9959], ["S", 0.3344, 0.2499, 0.1229], ["Mo", 0.8353, 0.9182, 0.0614], ["S", 0.5025, 0.5836, 0.9971], ["S", 0.4999, 0.5839, 0.1238], ["Mo", 0.6687, 0.0842, 0.0604], ["S", 0.3344, 0.7502, 0.997], ["S", 0.335, 0.7509, 0.1244], ["Mo", 0.8348, 0.4181, 0.0611], ["S", 0.5011, 0.0832, 0.9964], ["S", 0.5016, 0.0833, 0.123], ["Mo", 0.0009, 0.7507, 0.062], ["S", 0.669, 0.4191, 0.9969], ["S", 0.6671, 0.416, 0.1245], ["Mo", 0.0014, 0.2498, 0.0608], ["S", 0.6702, 0.9188, 0.9974], ["S", 0.6679, 0.918, 0.1246], ["O", 0.8871, 0.0904, 0.8837], ["La", 0.7723, 0.8044, 0.6579], ["Al", 0.3607, 0.7425, 0.7022], ["La", 0.004, 0.8064, 0.7836], ["O", 0.1317, 0.1556, 0.5411], ["O", 0.0645, 0.755, 0.2848], ["O", 0.8305, 0.4212, 0.876], ["Al", 0.0607, 0.5302, 0.7427], ["O", 0.4533, 0.198, 0.235], ["O", 0.8217, 0.2403, 0.7937], ["O", 0.1104, 0.745, 0.4141], ["La", 0.3696, 0.9003, 0.4433], ["La", 0.6602, 0.366, 0.2946], ["O", 0.2343, 0.2934, 0.731], ["O", 0.2034, 0.4535, 0.3253], ["Al", 0.5439, 0.6415, 0.7633], ["La", 0.8727, 0.7919, 0.2816], ["O", 0.6128, 0.7384, 0.4886], ["O", 0.0538, 0.0862, 0.6654], ["O", 0.6545, 0.3699, 0.3951], ["La", 0.4454, 0.576, 0.3112], ["O", 0.1422, 0.4643, 0.7872], ["O", 0.815, 0.389, 0.5173], ["O", 0.7023, 0.7285, 0.8004], ["O", 0.335, 0.1782, 0.6501], ["La", 0.809, 0.3751, 0.6098], ["O", 0.9198, 0.1877, 0.6022], ["La", 0.6891, 0.5706, 0.5332], ["O", 0.178, 0.1012, 0.2721], ["O", 0.9495, 0.0236, 0.7853], ["La", 0.0219, 0.596, 0.4971], ["Al", 0.3348, 0.2525, 0.2593], ["La", 0.444, 0.4284, 0.6462], ["O", 0.5937, 0.598, 0.7042], ["O", 0.723, 0.9918, 0.707], ["O", 0.6201, 0.0764, 0.3021], ["O", 0.4239, 0.3351, 0.3196], ["Al", 0.0498, 0.9722, 0.5344], ["O", 0.2053, 0.364, 0.6077], ["O", 0.6425, 0.8135, 0.3241], ["O", 0.1193, 0.0101, 0.8747], ["La", 0.9798, 0.3398, 0.8748], ["O", 0.9108, 0.5234, 0.7697], ["La", 0.1673, 0.363, 0.4914], ["Al", 0.7086, 0.5506, 0.3947], ["O", 0.3272, 0.6182, 0.4662], ["O", 0.009, 0.9218, 0.4681], ["O", 0.5964, 0.6432, 0.5977], ["La", 0.7497, 0.2331, 0.4447], ["O", 0.4249, 0.439, 0.4941], ["Al", 0.0284, 0.0917, 0.849], ["O", 0.9484, 0.8928, 0.3637], ["O", 0.006, 0.4336, 0.4333], ["O", 0.9526, 0.7783, 0.6913], ["O", 0.5523, 0.5648, 0.3981], ["O", 0.3347, 0.3974, 0.2274], ["O", 0.3204, 0.0379, 0.38], ["O", 0.2045, 0.8367, 0.8339], ["La", 0.4087, 0.256, 0.4229], ["La", 0.1042, 0.7706, 0.6324], ["La", 0.7736, 0.9137, 0.4265], ["O", 0.1925, 0.2526, 0.4224], ["O", 0.8356, 0.6541, 0.4424], ["La", 0.0712, 0.5558, 0.3456], ["O", 0.5937, 0.3756, 0.5911], ["Al", 0.5565, 0.9113, 0.3362], ["La", 0.9458, 0.1877, 0.7206], ["O", 0.6042, 0.3512, 0.8111], ["Al", 0.9941, 0.8114, 0.4159], ["O", 0.149, 0.5781, 0.9032], ["O", 0.8635, 0.138, 0.3705], ["La", 0.642, 0.5483, 0.8612], ["O", 0.1606, 0.2681, 0.8453], ["O", 0.8907, 0.9253, 0.5699], ["Al", 0.6132, 0.0012, 0.6559], ["O", 0.3891, 0.8881, 0.5359], ["Al", 0.4727, 0.5944, 0.4568], ["O", 0.898, 0.1165, 0.2638], ["Al", 0.2122, 0.1336, 0.7021], ["Al", 0.7751, 0.3744, 0.8067], ["Al", 0.2503, 0.3834, 0.7917], ["O", 0.3729, 0.7964, 0.3277], ["La", 0.366, 0.0741, 0.8225], ["Al", 0.081, 0.1841, 0.6051], ["Al", 0.8136, 0.0344, 0.5617], ["O", 0.4952, 0.1459, 0.4796], ["O", 0.6428, 0.5708, 0.2459], ["O", 0.5856, 0.9592, 0.4066], ["La", 0.2772, 0.943, 0.2979], ["O", 0.4692, 0.7507, 0.7564], ["O", 0.3321, 0.6055, 0.6578], ["O", 0.5457, 0.7525, 0.8833], ["O", 0.43, 0.8885, 0.6602], ["O", 0.1916, 0.7026, 0.7254], ["O", 0.6584, 0.9314, 0.599], ["O", 0.9013, 0.6288, 0.5814], ["O", 0.7884, 0.5925, 0.3315], ["O", 0.1647, 0.9269, 0.5652], ["O", 0.025, 0.4337, 0.68], ["O", 0.635, 0.1604, 0.6347], ["O", 0.4973, 0.9738, 0.8327], ["O", 0.8618, 0.351, 0.3039], ["Al", 0.1655, 0.4879, 0.632], ["La", 0.4458, 0.7336, 0.5641], ["La", 0.6995, 0.9596, 0.8167], ["O", 0.2166, 0.0218, 0.7511], ["O", 0.8102, 0.0837, 0.4945], ["Al", 0.8034, 0.1694, 0.3081], ["La", 0.4316, 0.1089, 0.577], ["O", 0.8859, 0.6917, 0.8729], ["O", 0.1333, 0.5684, 0.5769], ["O", 0.4241, 0.508, 0.8076], ["La", 0.3267, 0.7267, 0.8383], ["La", 0.0927, 0.1997, 0.3408], ["H", 0.5974, 0.5536, 0.2108], ["H", 0.4602, 0.1668, 0.1992], ["H", 0.9163, 0.1456, 0.2264], ["H", 0.2477, 0.3863, 0.2139], ["H", 0.9008, 0.6116, 0.8793], ["H", 0.5629, 0.8015, 0.9175], ["H", 0.0757, 0.916, 0.8893], ["H", 0.0955, 0.6262, 0.9016]]}, "definitions": "The barrier for holes is the channel's valence edge less the insulator's, and that for electrons is the insulator's conduction edge less the channel's. By our own rule, the glass's valence edge passes over one filled level for every 20 anions, which in oxides usually puts it 0.2 to 0.7 eV under the highest, and with nitrogen can put it further. Its conduction edge passes over up to as many empty levels that are spread over fewer than ten atoms.", "run_times": ["r²SCAN and HSE06 on the channel in our DFT code, 2 runs (3 to 12 atoms): 8 to 30 s each on 16 vCPUs (AMD EPYC, Intel Xeon).", "melt, quench and vibrations of the glass with PET-MAD, 6 runs (100 atoms): 806 to 864 s each on 4 vCPUs (Intel Xeon).", "r²SCAN relaxation of the glass in our DFT code, 6 runs (100 atoms): 93 to 363 s each on 16 vCPUs (AMD EPYC, Intel Xeon).", "levels of the glass in our DFT code, once with HSE06 and twice with dielectric-dependent PBE0, 6 runs (100 atoms): 216 to 385 s each on 16 vCPUs (AMD EPYC).", "melt and quench of the film with PET-MAD, 16 runs (122 atoms): 1,519 to 2,433 s each on 4 vCPUs (AMD EPYC).", "relaxation of the sheet on the film with PET-MAD and D3, 16 runs (158 atoms): 473 to 673 s each on 4 vCPUs (AMD EPYC).", "r²SCAN+rVV10 relaxation of the stack in our DFT code, 16 runs (158 atoms): 81 to 330 s each on 16 vCPUs (AMD EPYC, Intel Xeon)."]}